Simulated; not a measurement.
{"formula": "YCrO4", "space_group": "I4_1/amd", "property": "relaxed structure and ground state", "method": {"name": "PBE", "program": "dft", "in_general": "The crystal is relaxed with density functional theory in a plane-wave PAW code, using PBE, a GGA functional, with spin. DFT starts from a learned potential's guess (PET-MAD or PET-OMat) where that lies near the starting structure, and from the starting structure too where the guess goes far. A few collinear magnetic orders are tried wherever a moment survives, and the relaxation keeps the starting symmetry unless such an order lowers it. All this is at 0 K, for perfectly ordered crystals, without zero-point energy, spin–orbit coupling, a Hubbard U or long-range dispersion forces.", "caveats": ["The ground state's runs didn't search the filling of the open d or f shell, so a state of lower energy, perhaps with a gap, may have been missed."]}, "caution": "Some of these results are doubtful; see the notes after them.", "structure": {"origin_choice": 2, "cell": {"a": 7.173, "c": 6.273}, "sites": [["Y", "4a", 0, 0.75, 0.125], ["Cr", "4b", 0, 0.25, 0.375], ["O", "16h", 0, 0.0672, 0.2014]], "relaxed_in": "PBE", "starting_structure": "a measured one from the Crystallography Open Database", "before_relaxation": {"space_group": "I4_1/amd", "origin_choice": 2, "cell": {"a": 7.112, "c": 6.251}, "sites": [["Y", "4a", 0, 0.75, 0.125], ["Cr", "4b", 0, 0.25, 0.375], ["O", "16h", 0, 0.068, 0.207]]}}, "values": {"volume_Å3_per_atom": 13.45, "density_g_per_cm3": 4.22, "formation_energy_eV_per_atom": -2.64, "band_gap_eV": 0.0, "magnetic_order": "ferromagnetic", "net_spin_moment_μB_per_formula_unit": 1.0, "largest_atomic_spin_moment_μB": 0.74}, "measured": ["Measured at an unlisted temperature: a = 7.112 Å and c = 6.251 Å (Comptes Rendus Hebdomadaires des Seances de l'Academie des Sciences 259, 411, 1964; COD 1008143). The relaxed volume is 2.1% larger. In the measured cell, the relaxed fractional coordinates put every atom within 0.04 Å of its measured place."], "notes_on_the_results": {"notes": ["Relaxed YCrO₄: space group I4_1/amd, 12 atoms in the primitive cell, 13.45 Å³ per atom, 4.22 g/cm³", "Neighbours: Y has 8 O (4 at 2.33 and 4 at 2.43 Å) [distorted YO₈ triangular dodecahedron]. Cr has 4 O at 1.70 Å [CrO₄ tetrahedron, angles 101 to 114°]. O has 1 Cr at 1.70 Å and 2 Y at 2.33 and 2.43 Å. The shortest Y–Cr distance is 3.14 Å, Y–Y 3.91 Å and Cr–Cr 3.91 Å.", "Formation energy: −2.640 eV per atom, from hcp Y (space group P6_3/mmc), antiferromagnetic bcc Cr (space group Im-3m) and O₂ molecules.", "Magnetism: ferromagnetic, with a net moment of 1.00 μB per formula unit (μ₀M = 0.144 T). The moments within atomic spheres, whose radii are about 0.4 of each atom's shortest bond and so grow with it, are Cr 0.74 μB.", "This is the lowest state found from 18 collinear starts. On the structure relaxed from parallel spins, rougher runs with fewer k-points give the states these energies in meV per Cr, by the share of Cr–Cr pairs that are opposed: parallel, 0; 1/4 at 3.91 Å, 1/4 at 5.92 Å and half at 5.96 Å, +11.2; 1/4 at 3.91 Å, 3/4 at 5.92 Å and half at 5.96 Å, +14.6; half at 3.91 Å, half at 5.92 Å and half at 5.96 Å, +16.6; all at 3.91 Å, all at 5.92 Å and none at 5.96 Å, +33. An order that turns over less often, as with two layers up and two down, or unevenly, as with one spin in four, lies closer to parallel spins, at +11.2 meV per Cr in the rougher runs, but isn't counted as the best other state. The list leaves out further states, from +17.0 up.", "The Cr ions lie on a symmetry axis with their d level partly filled. Uniform strains that split it led to no clearly lower state, but no run started from a Jahn–Teller distortion that alternates from ion to ion. So PBE could have missed a gap that needs such a distortion, or an order of the orbitals or charges.", "Band gap (PBE): none, so it is a metal. The density of states at the Fermi level, averaged over about 0.1 eV, is 0.76 per eV per atom. Its spin polarisation is 100%, in favour of the majority spin. It is a half-metal: the minority spin has a gap of 2.68 eV, with the Fermi level 2.48 eV above the gap's lower edge."]}, "run_times": {"this_calculation": ["PBE single point, 19 runs: from 4 s (12 atoms, 5×5×5 k-mesh, light settings) to 15 s (24 atoms, 48 k-points, spin-polarised, light settings) on 4 vCPUs (AMD EPYC), summing to 2.3 min.", "PBE single point, 7 runs (spin-polarised, light settings): from 6 s (24 atoms, 64 k-points) to 61 s (48 atoms, 32 k-points) on 16 vCPUs, summing to 2.5 min.", "PBE relaxation, 2 runs (12 atoms, 256 k-points, spin-polarised): 6 s (6 steps) and 15 s (8 steps) on 16 vCPUs (AMD EPYC).", "PBE single point with band energies (12 atoms, 576 k-points, bands at 146 k-points, spin-polarised): 11 s on 16 vCPUs (AMD EPYC).", "PBE single point with band energies (12 atoms, 576 k-points, bands at 9 k-points, spin-polarised): 12 s on 4 vCPUs (AMD EPYC).", "Together these used 58 vCPU-minutes."]}}